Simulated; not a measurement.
{"formula": "C7H4N3OTl", "space_group": "P-1", "property": "Seebeck coefficient against doping and temperature", "of": {"carriers": "holes"}, "method": {"name": "Boltzmann equation at a constant relaxation time, on r²SCAN's bands with spin–orbit coupling and without rVV10", "program": "The DFT code and BoltzTraP2 26.3.1", "known_error": "In our only tests with gaps over 1 eV in r²SCAN, on three oxides and TiCoSb, whose gaps reach 2.2 eV, it fell short of all 14 measured coefficients, typically by a third. Our checks add no k-points between the lines that a note describes, so a value can occasionally be off by several times what they show, above all where many bands cross near an edge, as in a supercell."}, "notes": ["Each mass is that of one parabolic band with as many holes and the same conductivity or Seebeck coefficient.", "While one sign of carrier conducts, the coefficient depends on how the relaxation time changes with energy, and not on its length. The second set of values has scattering in proportion to the density of states, which in doped crystals missed measurements by more, nearly always falling short, and sometimes had the wrong sign.", "The highest power factor is sought among the dopings of 10¹⁷ to 10²¹ per cm³ that give the coefficient the carriers' own sign, and leave the Fermi level within 0.5 eV of the gap.", "Doping only moves the Fermi level in the static crystal's bands, which is crude at 10²¹ per cm³. Phonon drag and polarons are left out, and whether the crystal can be so doped or so heated isn't calculated.", "The remaining notes are on the crystal's structure and ground state.", "The gap in r²SCAN+rVV10 is typically 20 to 30% too narrow, by our tests."], "caution": "Some of these results are doubtful; see the notes after them.", "values": {"net_doping_per_cm3": [1e+18, 1e+19, 1e+20, 1e+21], "seebeck_coefficient_microvolt_per_K": {"300 K": [688, 490, 291, 93], "600 K": [726, 528, 329, 122], "900 K": [749, 550, 351, 148]}, "seebeck_coefficient_with_scattering_by_density_of_states_microvolt_per_K": {"300 K": [708, 509, 313, 131], "600 K": [748, 549, 350, 138], "900 K": [756, 557, 358, 147]}, "seebeck_coefficient_by_axis_microvolt_per_K": {"best conducting": {"300 K": [720, 522, 323, 118], "600 K": [743, 544, 345, 130], "900 K": [750, 552, 352, 141]}, "second": {"300 K": [644, 445, 244, 19], "600 K": [684, 486, 286, 90], "900 K": [743, 544, 347, 171]}, "third": {"300 K": [647, 449, 250, 50], "600 K": [743, 545, 349, 193], "900 K": [837, 647, 452, 277]}}, "conductivity_over_relaxation_time_1e18_per_ohm_m_s": {"300 K": [0.0031, 0.031, 0.3, 2.6], "600 K": [0.0025, 0.025, 0.25, 2.2], "900 K": [0.0021, 0.021, 0.2, 1.8]}, "conductivity_over_relaxation_time_by_axis_1e18_per_ohm_m_s": {"best conducting": {"300 K": [0.0053, 0.053, 0.54, 5.8], "600 K": [0.0053, 0.053, 0.53, 5.2], "900 K": [0.0046, 0.046, 0.46, 4.2]}, "second": {"300 K": [0.0038, 0.038, 0.36, 1.9], "600 K": [0.0021, 0.021, 0.2, 1.3], "900 K": [0.0015, 0.015, 0.15, 1.2]}, "third": {"300 K": [3.1e-05, 0.00031, 0.003, 0.017], "600 K": [2.1e-05, 0.00021, 0.002, 0.017], "900 K": [2.3e-05, 0.00023, 0.0023, 0.024]}}, "undoped_seebeck_coefficient_microvolt_per_K": {"900 K": -566}, "undoped_seebeck_coefficient_with_scattering_by_density_of_states_microvolt_per_K": {"900 K": -700}, "undoped_seebeck_coefficient_by_axis_microvolt_per_K": {"best conducting": {"900 K": -243}, "second": {"900 K": -940}, "third": {"900 K": -692}}, "undoped_conductivity_over_relaxation_time_1e18_per_ohm_m_s": {"900 K": 2.9e-05}, "undoped_conductivity_over_relaxation_time_by_axis_1e18_per_ohm_m_s": {"best conducting": {"900 K": 4.1e-05}, "second": {"900 K": 3.1e-05}, "third": {"900 K": 1.4e-05}}, "undoped_carriers_of_each_sign_per_cm3": {"900 K": 3600000000000000.0}, "fermi_level_below_the_valence_band_top_eV": {"300 K": [-0.16, -0.1, -0.04, 0.05], "600 K": [-0.36, -0.24, -0.11, 0.03], "900 K": [-0.56, -0.38, -0.2, 0.0]}, "conductivity_mass_in_electron_masses": {"300 K": [9.2, 9.2, 9.4, 11], "600 K": [11, 11, 11, 13], "900 K": [14, 14, 14, 16]}, "seebeck_mass_in_electron_masses": {"300 K": [4.5, 4.5, 4.4, 3.3], "600 K": [3.0, 3.0, 3.0, 2.3], "900 K": [2.4, 2.4, 2.4, 2.0]}, "highest_power_factor_over_relaxation_time_1e10_W_per_m_K2_s": {"300 K": 3.4, "600 K": 4.1, "900 K": 4.3}, "doping_at_that_power_factor_per_cm3": {"300 K": 3e+20, "600 K": 5e+20, "900 K": 6e+20}, "seebeck_coefficient_at_that_power_factor_microvolt_per_K": {"300 K": 185, "600 K": 193, "900 K": 196}, "gap_of_these_bands_eV": 1.94}, "structure": {"cell": {"a": 3.644, "b": 9.449, "c": 11.804, "alpha": 68.33, "beta": 87.68, "gamma": 79.98}, "sites": [["Tl", "2i", 0.1456, 0.45, 0.3653], ["C", "2i", 0.0368, 0.0442, 0.2408], ["C", "2i", 0.0692, 0.1288, 0.1168], ["C", "2i", 0.09, 0.7163, 0.9311], ["C", "2i", 0.1662, 0.8786, 0.6892], ["C", "2i", 0.2133, 0.8824, 0.2957], ["C", "2i", 0.2795, 0.6497, 0.8542], ["C", "2i", 0.4129, 0.8084, 0.2206], ["O", "2i", 0.3614, 0.6593, 0.4528], ["N", "2i", 0.1952, 0.804, 0.4132], ["N", "2i", 0.3187, 0.7299, 0.7354], ["N", "2i", 0.4207, 0.2548, 0.8378], ["H", "2i", 0.062, 0.6499, 0.0269], ["H", "2i", 0.2025, 0.9392, 0.5926], ["H", "2i", 0.2224, 0.0754, 0.0581], ["H", "2i", 0.4031, 0.5279, 0.8871]], "relaxed_in": "r²SCAN+rVV10", "starting_structure": "a measured one from the Crystallography Open Database"}, "ground_state": {"method": "r²SCAN+rVV10", "program": "dft", "energy_above_hull_meV_per_atom": 366, "magnetic_order": "none"}, "notes_on_the_results": {"notes": ["The holes are so heavy that they may hop rather than move in bands, which the calculation assumes.", "The bands have a gap of 1.94 eV, against a gap of 1.96 eV without spin–orbit coupling.", "Within 0.3 eV of their top, the valence bands have maxima at Γ (one valley) and at the zone-boundary point k = (0.5, 0, −0.5) (one valley, 0.28 eV lower). Here k is in the reciprocal axes of the conventional cell. Valleys with a barrier of under 15 meV between them count as one. Where two bands cross, the interpolation can make the crossing look like a valley.", "The sums count the calculated bands' states within 1.2 eV of the band edges, with BoltzTraP2's limit on the Fermi function's argument (fd._FD_XMAX) set to 60. For the second set, our script finds the mean squared velocity at each energy in bins of 0.005 meV, on up to eight randomly shifted k-meshes.", "BoltzTraP2 interpolated the bands from 484 k-points that symmetry leaves distinct, and misses further points near the edges by about 1 meV. The crystal's lattice planes lie up to 11.0 Å apart, so each k-point near a band edge was put on a line of 12 across the zone, at right angles to those planes. As a check, the sums were repeated with lines of half as many, and with a Fourier series that is smoother from one line to the next, each time with other random shifts. That changes the given tables of Seebeck coefficients and conductivities by 2% or less, with a coefficient's size taken as at least 86 μV/K and at most 500.", "The undoped values hang on the gap, and the coefficient above all on the assumption that electrons and holes have the same relaxation time. At 900 K they hold only for a perfect crystal, since a real one's defects can outnumber so few carriers. At 300 and 600 K so few carriers cross the gap that they aren't given.", "The values without an axis are for grains of all orientations side by side. In so low a symmetry the axes are the conductivity's principal ones, which are found anew at each doping and temperature. It can conduct under 5% as well along the third as it does at best, so the coefficient there is of little use."]}, "run_times": {"this_property": ["r²SCAN single point, 2 runs (32 atoms): 7 s (32 k-points) and 18 s (120 k-points) on 16 vCPUs (AMD EPYC).", "r²SCAN single point with band energies, 2 runs (32 atoms, 32 k-points): 14 s (bands at 29 k-points) and 15 s (bands at 105 k-points) on 16 vCPUs (AMD EPYC).", "r²SCAN+SOC single point with band energies, 2 runs (32 atoms, 32 k-points): 35 s (bands at 61 k-points) and 52 s (bands at 104 k-points) on 16 vCPUs (AMD EPYC).", "r²SCAN+SOC single point with band energies, 2 runs (32 atoms, 32 k-points): 3.0 min (bands at 182 k-points) and 3.0 min (bands at 183 k-points) on 16 vCPUs (Intel Xeon).", "BoltzTraP2, band interpolation and Boltzmann transport, 3 runs (32 atoms, 8 bands): from 8 s (244 irreducible k-points) to 11 s (484 irreducible k-points) on 4 vCPUs (AMD EPYC), summing to 30 s.", "BoltzTraP2, band interpolation and search for valleys (32 atoms, 8 bands, 125 irreducible k-points): 2 s on 4 vCPUs (Intel Xeon).", "Together these used 2.3 vCPU-hours."]}}